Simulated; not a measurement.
{"formula": "TiNiAu2", "space_group": "Pmmn", "property": "magnetic ground state among collinear orders", "method": {"name": "r²SCAN", "program": "dft", "known_error": "On metals with no moment on V to Ni or in an f shell in our tests, it told rightly whether a magnet has a net moment or is an antiferromagnet in 4 of 7, gave moments to 7 of 18 that have no magnetic order, and made weak magnets' moments several times too large. Its competing phases and elements may have used any of our builds. Put on one zero, their energies agreed within 0.13 meV per atom in nine of ten, but about one magnetic run in fifty ended in another state."}, "notes": ["The moments are spins alone, and a site's is that within a sphere whose radius is about 0.4 of its atom's shortest bond.", "The values with spin–orbit coupling rest on a further run, with no atom moved and the spins started along c. All the others leave it out.", "Plain r²SCAN's moments in the antiferromagnetic metals that we tested were about right where the measured ones are large, but 1 to 2 μB too high where those are about 2 μB or less. Plain r²SCAN also gives moments, small or large, to many metals that have no magnetic order."], "caution": "Some of these results are doubtful; see the notes after them.", "structure": {"origin_choice": 2, "cell": {"a": 4.578, "b": 5.414, "c": 4.864}, "sites": [["Ti", "2a", 0.25, 0.25, 0.1439], ["Ni", "2b", 0.25, 0.75, 0.1471], ["Au", "4e", 0.25, 0.5015, 0.6678]], "relaxed_in": "r²SCAN", "starting_structure": "a calculated one from the Alexandria database"}, "values": {"magnetic_order": "antiferromagnetic", "kind_of_order_is_decided_in_this_method": false, "net_moment_μB_per_formula_unit": 0.0, "site_moments_μB": {"Ti": [0.25, -0.25], "Ni": [0.1, -0.1]}, "with_spin_orbit": {"sizes_of_spin_moments_μB": {"Ti": 0.2}}, "without_it_on_the_same_k_points": {"sizes_of_spin_moments_μB": {"Ti": 0.24}}, "list_of_orders": [{"order": "the ground state's order (spins opposed in all of the Ti–Ti pairs at 4.85 Å)", "energy_meV_per_magnetic_atom": -1.7}, {"order": "no moments", "energy_meV_per_magnetic_atom": 0}]}, "ground_state": {"method": "r²SCAN", "program": "dft", "energy_above_hull_meV_per_atom": 72}, "notes_on_the_results": {"notes": ["By their coarse meshes of k-points, the list's energies can be several meV off.", "The magnetic order is undecided, since the lowest states are too close to rank with confidence. The values are for one of them. Spins are parallel out to 4.58 Å, and opposed in all of the Ti–Ti pairs at 4.86 Å and in all at 4.96 Å. The spins form (001) layers 1.4 to 3.5 Å apart, two up and two down. Only some starts reach its moments, and DFT often gives such a metal moments that the real one lacks, so this one's may not be real.", "This is the lowest state found from 12 collinear starts. The list's distances and energies, per Ti, are from rougher runs with fewer k-points, on the structure relaxed from parallel spins. With the two compared states relaxed and with the full k-points, this state lies 2.9 meV per Ti below the state without moments."]}}